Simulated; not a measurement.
{"formula": "KYVBr6", "space_group": "P-31c", "property": "magnetic ordering temperature, exchange couplings and magnons", "method": {"name": "r²SCAN+U+rVV10 (U = 1 eV on V) fit to collinear orders' energies, with a classical Monte Carlo", "program": "The DFT code and UppASD 6.0.2", "known_error": "On oxides and fluorides with a U it was mostly too low, and came within a quarter of the measured ordering temperature for 7 of 9 in our first test but only 1 of 11 in a second, where it gave 0.1 to 2 times the measured one, and it was far too high for a ferromagnetic iodide."}, "notes": ["These values belong to the calculated collinear order, which may well not be the real one, and another order would have others.", "The couplings are from the energies of collinear orders, with the relaxed crystal held. 9 runs were made, in cells of up to 36 atoms. The k-meshes have 8 to 32 points.", "The Curie–Weiss temperature is much rougher than an ordering temperature, and can have the wrong sign where couplings compete.", "A coupling's neighbours are the number of such pairs that an atom of its first site has, on average.", "With the same couplings, quantum spins S would have mean-field and Curie–Weiss temperatures (S + 1)/S times as large as these classical ones.", "With a U the couplings and magnons may still be too strong. Classical spins order too low, which can hide that in the temperature.", "The remaining notes are on the crystal's structure and ground state.", "In our tests on five chlorides and bromides, the gap in r²SCAN with a U was up to 1.5 eV too narrow.", "r²SCAN+U+rVV10 can choose the wrong magnetic order, or give one to a crystal that really has none."], "caution": "The crystal's structure or ground state is in some doubt; see the notes after the results.", "values": {"curie_temperature_K": 1.2, "mean_field_temperature_K": 1.7, "curie_weiss_temperature_K": 1.7, "model_keeps_the_order": true, "magnon_bandwidth_meV": 0.44, "spin_wave_stiffness_meV_Å2": 2.0, "exchange_stiffness_pJ_per_m": 0.01, "mean_spins_with_what_they_induce_μB": {"V": 3.0}, "chief_couplings": [{"pair": "V–V", "distance_Å": 7.01, "neighbours": 6, "J_meV": 0.07}, {"pair": "V–V", "distance_Å": 8.08, "neighbours": 6, "J_meV": 0.01}]}, "structure": {"cell": {"a": 7.011, "c": 13.975}, "sites": [["K", "2b", 0, 0, 0], ["Y", "2c", "1/3", "2/3", 0.25], ["V", "2d", "2/3", "1/3", 0.25], ["Br", "12i", 0.0146, 0.3737, 0.6378]], "relaxed_in": "r²SCAN+U+rVV10 (U = 1 eV on V)", "starting_structure": "a calculated one from the Alexandria database"}, "ground_state": {"method": "r²SCAN+U+rVV10", "program": "dft", "energy_above_hull_meV_per_atom": 30, "magnetic_order": "ferromagnetic", "kind_of_order_is_decided_in_this_method": false}, "notes_on_the_results": {"notes": ["They are fitted to E = −Σ J e·e over pairs of unit vectors, so a positive J favours parallel spins. There are 2 couplings, out to 8.1 Å, which take in those of longer bonds. The fit misses the energies by 0.00 meV per spin, where those energies span 0.30 meV per spin.", "All of one atom's couplings add up to: V +0.45 meV.", "In the model this order is stable against every small turn, so no spiral, canting or other order lies lower.", "The magnons are from linear spin-wave theory without anisotropy. Their stiffness is the geometric mean of three principal values that run from 0.67 to 3.5 meV Å².", "The remaining notes are on the crystal's structure and ground state.", "The magnetic order is undecided, since the lowest states are too close to rank with confidence. The spins lie 7.0 Å or more apart and hardly couple, so they would be paramagnetic at all but the lowest temperatures."]}, "run_times": {"this_property": ["r²SCAN+U+rVV10 single point, 9 runs (spin-polarised): from 8 s (18 atoms, 32 k-points) to 34 s (36 atoms, 8 k-points) on 16 vCPUs (Intel Xeon), summing to 3.2 min.", "UppASD, classical Heisenberg Monte Carlo temperature scan with the model's ground state and spin waves (2 spins and 12 couplings per cell, supercells of some thousands of spins): 18 s on 16 vCPUs (AMD EPYC).", "Together these used 57 vCPU-minutes."]}}